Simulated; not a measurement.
{"formula": "KCaGeBr5", "space_group": "C2/c", "property": "refractive index and optical absorption", "method": {"name": "r²SCAN+rVV10 by independent particles, moved to HSE06's gap, without excitons, local fields, phonons or spin–orbit coupling", "program": "dft", "known_error": "In our tests on 54 crystals with direct gaps over 1.2 eV, it missed the refractive index measured below the gap by 3% on average, while Abbe numbers were about a quarter too high, and absorption near the edge was often only half the measured."}, "notes": ["The onsets rest on HSE06's gap, which is too narrow in such halides, and leave out excitons, which lower a real edge and so take back part of that error. In our tests on five, that gap lay from 1.5 eV under the measured edge of absorption to 0.3 above it.", "Coordinates of k are in the reciprocal axes of the conventional cell.", "The remaining notes are on the crystal's structure and ground state.", "The gap of a halide in r²SCAN+rVV10 is typically 25 to 35% too narrow, by our tests."], "values": {"refractive_index_at_long_wavelengths": 1.89, "electronic_permittivity": 3.57, "refractive_index_at_589_nm": 1.96, "refractive_index_at_589_nm_by_polarisation": {"at 19° from c": 1.92, "along b": 1.92, "at 43° from a": 2.03}, "birefringence_at_long_wavelengths": 0.088, "birefringence_at_589_nm": 0.106, "abbe_number": 18, "onset_of_direct_absorption_at_1_per_μm_eV": 4.13, "onset_above_band_gap_eV": 0.09, "onset_of_direct_absorption_at_10_per_μm_eV": 4.29, "direct_absorption_at_589_nm_per_μm": 0, "efficiency_of_an_ideal_solar_cell_0.5_μm_thick_by_direct_absorption_percent": 0.0}, "structure": {"cell": {"a": 10.219, "b": 11.268, "c": 10.352, "beta": 114.05}, "sites": [["K", "4e", 0, 0.0852, 0.25], ["Ca", "4c", 0.25, 0.25, 0], ["Ge", "4e", 0, 0.4915, 0.25], ["Br", "4e", 0, 0.7956, 0.25], ["Br", "8f", 0.0201, 0.3352, 0.0806], ["Br", "8f", 0.2072, 0.0148, 0.0846]], "relaxed_in": "r²SCAN+rVV10", "starting_structure": "a calculated one from the Alexandria database"}, "ground_state": {"method": "r²SCAN+rVV10", "program": "dft", "energy_above_hull_meV_per_atom": 57, "magnetic_order": "none"}, "notes_on_the_results": {"notes": ["Every transition is moved up by 0.60 eV, which makes the least direct gap 4.12 eV, as in HSE06. The band gap in HSE06 is 4.05 eV, and without phonons nothing is absorbed between the two.", "The transition across r²SCAN+rVV10's least direct gap, at a point near k = (0.31, 0.31, −0.51), is weak: its Kane energy 2|p|²/m is 0.31 eV, as a mean over polarisations. The first transition at that point whose mean Kane energy is 1 eV or more lies 0.45 eV higher.", "Some polarisation reaches 1 per μm at 4.12 eV, and at 4.21 eV all of them do, a spread of 0.09 eV. The first polarisation lies along c and the last nearly perpendicular to the bc plane, 82° apart.", "Up to 11 eV, the mean ε₂, smoothed by 0.1 eV, has peaks of 4.1 at 4.8 eV and 3.7 at 7.8 eV."]}, "run_times": {"this_property": ["HSE06 single point with band energies (16 atoms, 12 k-points, bands at 5 k-points): 45 s on 16 vCPUs (Intel Xeon).", "r²SCAN+rVV10 single point with independent-particle optics (16 atoms, 32 k-points, 16-point k-mesh for the optics, 171 bands, k·p interpolation between the k-points): 2.7 min on 4 vCPUs (Intel Xeon).", "r²SCAN+rVV10 single point with independent-particle optics (16 atoms, 32 k-points, 1 k-point for the optics, 54 empty bands): 70 s on 4 vCPUs (Intel Xeon).", "Together these used 28 vCPU-minutes."]}}